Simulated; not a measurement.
{"fragment": "CF3C(O)2CHC(CF3)O", "formula": "C5HO3F6", "face": "Rh(211)", "about": "Part of a network of reactions for the thermal atomic layer deposition of Rh on itself. The slab was cut from the crystal at rev-vdW-DF2's lattice (a = 3.811 Å), and is 8.4 Å thick, with its lowest 50% of atoms held. It has (111) terraces three atoms wide, between (100) steps. In rev-vdW-DF2's tests of this slab with Cl, CO and an adatom, a finer k-mesh than the energies' moved an energy of adsorption by up to 0.02 eV (1.3%), a wider cell (where the site was the same) by 0.006 eV (0.4%), and more held layers by 0.03 eV (1.7%), where the percentages are of those energies' mean size. The clean slab has no moment in rev-vdW-DF2, but r²SCAN+rVV10 has a magnetic state that is 2 meV an atom lower, which isn't used.", "method": "Plane-wave PAW DFT. rev-vdW-DF2 made the structures and vibrations, from starts that learned potentials proposed, and r²SCAN+rVV10, optB88-vdW and RPBE are single points on those structures. optB88-vdW is close kin to rev-vdW-DF2, so their agreement shows little, and RPBE has no dispersion, so it binds large fragments too weakly. A star marks what is adsorbed. Each fragment is alone in its cell on a clean face, where a film that grows is crowded and rough. Energies are electronic, with no zero-point energy unless they say so. The slab is Rh120, with its lowest 60 atoms held, in a cell of 1.78 nm² by 25 Å, with a dipole correction. Its k-mesh is 2×2 shifted for structures and 2×2 shifted for energies, which are extrapolated from a Gaussian smearing of 0.2 eV. Each energy had a search for lower electronic states. rev-vdW-DF2's also tested for a magnet, and the other methods have spin only where it found one. Free molecules and solids were relaxed in rev-vdW-DF2 too, in cells and meshes of their own, and each method has one cutoff for them and the slab. Atoms count as bonded within 1.22 times the sum of their covalent radii plus 0.1 Å, and hollows of different stacking aren't told apart. Wavenumbers are with the slab held still, so by the reduced mass the stretch of a bond to one of its atoms is too low, by up to about half where that atom is much the lighter.", "search": "The learned potential PET-MAD relaxed 112 starts, which were made by docking it at random sites. It then tried 96 changes to the lowest. Another learned potential relaxed 144 more starts. DFT relaxed 4 of the proposed structures.", "known_errors": ["Against 9 binding energies of H, O and small molecules on Ru, Rh and Ir, derived from measurements, the mean absolute error was 0.33 eV (29% of the mean size) in rev-vdW-DF2, 0.49 (43%) in r²SCAN+rVV10, 0.33 (29%) in optB88-vdW and 0.29 (25%) in RPBE. In rev-vdW-DF2, all of them were too strong. RPBE's error is mostly that of NH₃ and two alkanes, which it binds too weakly or not at all. In rev-vdW-DF2, 7 differences between them of over 0.2 eV (0.61 on average) were 25% off, and 100% had the right sign. So rev-vdW-DF2 missed our pass mark (0.2 eV and 25%, with differences under 50% off and 85% right in sign). Trends between faces are barely tested. No measured case had a halogen, a precursor or a large ligand, or was on Mo or a compound.", "A random 75 early fragments were searched again, about three times as hard and from another seed. In rev-vdW-DF2 that found a state over 0.1 eV lower (3% of a mean formation energy) in 6 of them, by at most 0.8 eV. The larger ones among them had had about 50 to 65 starts on PET-MAD, where later ones have 112."], "first_starts_that_became_something_else_on_PET-MAD": {"hfac* + O*": 26, "cyclo[C(CF3)(O)CH(C(CF3)(O))O]*": 11, "CF3C(O)CHOC(CF3)O*": 3, "CHC(CF3)O* + CF3C(O)O*": 2, "others": 3}, "formation_energy_eV": {"reaction": "3 H2O(g) + 5 CH4(g) + 6 HF(g) → CF3C(O)2CHC(CF3)O* + 15.5 H2(g)", "rev-vdW-DF2": 8.91, "r²SCAN+rVV10": 9.02, "optB88-vdW": 8.6, "RPBE": 13.04, "range": "4.44 eV, 45% of their mean size (0.42 eV without RPBE)", "signs": "agree"}, "in_rev-vdW-DF2": {"bonded": "O to 2 Rh (×3); C to 1 Rh (×2)", "bonds_to_the_slab_Å": {"O1–Rh(s)": [2.15, 2.2], "C2–Rh(s)": [2.26], "C3–Rh(s)": [2.08], "O6–Rh(s)": [2.1, 2.13], "O7–Rh(s)": [2.14, 2.14]}, "own_bonds_Å": {"O1–C2": 1.35, "C2–C3": 1.49, "C3–C5": 1.56, "C5–O6": 1.42, "C5–O7": 1.4, "C5–C8": 1.57, "C8–F9": 1.34, "C8–F10": 1.36, "C8–F11": 1.35, "C2–C12": 1.53, "C12–F13": 1.36, "C12–F14": 1.35, "C12–F15": 1.35}, "bader_charge_e": -1.56, "bader_charges_e": {"O1": -0.96, "C2": 0.55, "C3": -0.11, "C5": 1.02, "O6": -0.94, "O7": -0.96, "C8": 1.76, "F9": -0.62, "F10": -0.63, "F11": -0.62, "C12": 1.76, "F13": -0.63, "F14": -0.63, "F15": -0.61}, "work_function_eV": {"clean": 5.14, "with_it": 5.5}, "d_band_centre_of_the_bonded_atoms_when_clean_eV": -1.72, "largest_move_of_a_slab_atom_Å": 0.1, "wavenumbers_cm-1": "48 52 56 70 97 117 120 155 171 191 200 264 303 319 343 381 409 433 448 454 482 515 534 542 571 595 641 662 692 730 803 843 896 960 1022 1063 1065 1097 1099 1134 1161 1191 1221 1287 2919", "poses_and_their_eV_above_it_on_the_structures_mesh": [["O to 1 Rh; C to 1 Rh (×2); O to 2 Rh (×2)", 0.0], ["O to 2 Rh (×3); C to 1 Rh (×2)", 0.0], ["O to 1 Rh; C to 1 Rh; O to 2 Rh (×2)", 0.09]], "structure_Å": "O1 0.00 0.00 1.72; C2 -1.29 0.38 1.69; C3 -2.27 -0.66 1.28; H4 -1.87 -1.64 1.57; C5 -3.82 -0.77 1.36; O6 -4.10 -2.03 0.75; O7 -4.51 0.29 0.77; C8 -4.37 -0.92 2.83; F9 -4.40 0.25 3.48; F10 -5.63 -1.42 2.83; F11 -3.60 -1.79 3.53; C12 -1.62 1.47 2.72; F13 -0.62 2.39 2.83; F14 -2.75 2.13 2.40; F15 -1.78 0.92 3.94; Rh(s) -0.07 1.37 0.07; Rh(s) 0.57 -1.31 0.05; Rh(s) -1.82 -0.42 -0.74; Rh(s) -3.68 -2.17 -1.33; Rh(s) -5.98 -2.62 0.03; Rh(s) -4.22 0.52 -1.33; Rh(s) -6.51 0.07 0.04"}, "run_times": ["a search for a fragment's poses with the learned potential PET-MAD (135 atoms): 1,376 s on 16 vCPUs (AMD EPYC).", "relaxations with a learned potential, and not DFT (135 atoms): 41 s on one shared H100.", "rev-vdW-DF2 relaxation of a slab, 5 runs (120 to 135 atoms): 124 to 1,067 s each on 16 vCPUs (AMD EPYC, Intel Xeon).", "rev-vdW-DF2 single point on a slab, with a search for lower electronic states, 4 runs (120 to 135 atoms): 351 to 1,034 s each on 16 vCPUs (Intel Xeon).", "r²SCAN+rVV10 single point on a slab, with a search for lower electronic states, 2 runs (120 to 135 atoms): 295 to 471 s each on 16 vCPUs (AMD EPYC, Intel Xeon).", "optB88-vdW single point on a slab, with a search for lower electronic states, 2 runs (120 to 135 atoms): 85 to 360 s each on 16 vCPUs (AMD EPYC, Intel Xeon).", "RPBE single point on a slab, with a search for lower electronic states, 2 runs (120 to 135 atoms): 136 to 174 s each on 16 vCPUs (Intel Xeon).", "rev-vdW-DF2 force constants of an adsorbate by finite differences in the DFT code, 3 runs (135 atoms): 1,486 to 2,096 s each on 16 vCPUs (AMD EPYC)."]}